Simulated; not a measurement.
{"formula": "Cu2CdSiTeSe3", "space_group": "Cm", "property": "point defect", "of": {"defect": "Se on Te's site"}, "method": {"name": "r²SCAN supercell at one k-point, searched from several starting structures in PBEsol, corrected for its size, and set against HSE06's band edges", "program": "VASP 6.6.1, with our DFT code for the band edges and the permittivity, and pydefect 0.10.1 for the correction", "known_error": "This sort of defect wasn't checked systematically, but donors' levels deeper than 0.1 eV were 0.4 eV from measured ones on average, and anion vacancies' 0.6 eV; formation energies were 0.5 eV off for Schottky and Frenkel pairs, nearly all in halides, and a like calculation of neutral oxygen vacancies was 0.8 eV off."}, "notes": ["Charges from +2 to −2 were calculated, in a supercell of 48 atoms whose images lie 10.7 Å apart. There, at one mean-value k-point, away from Γ, VASP relaxed 17 defect structures with PBEsol, and then, with r²SCAN, the best at each charge that the defect held. A relaxation stops, often at its first step in the second functional, once it is predicted to gain under 4 meV more in the first or 8 meV in the second, and that gain is counted. One that runs out of steps may have up to 50 meV left. The size correction (after Kumagai and Oba) uses a static permittivity of 11.2 to 12.0 by axis.", "An electron that might trap itself beside it wasn't sought. Only the nearest neighbours are listed, so longer bonds may be left out.", "The remaining notes are on the crystal's structure and ground state.", "r²SCAN puts Cu's and Ag's filled d levels too high, so such a compound's gap is typically 0.6 to 1.1 eV too narrow, and can close."], "caution": "Some of these results are doubtful; see the notes after them.", "structure": {"cell": {"a": 8.287, "b": 8.237, "c": 6.878, "beta": 126.03}, "sites": [["Cu", "4b", 0, 0.2373, 0], ["Cd", "2a", 0.4943, 0, 0.4776], ["Si", "2a", 0.9767, 0, 0.4798], ["Te", "2a", 0.3524, 0, 0.7599], ["Se", "2a", 0.8913, 0, 0.7448], ["Se", "4b", 0.3576, 0.2779, 0.2237]], "relaxed_in": "r²SCAN", "starting_structure": "a calculated one from the Open Quantum Materials Database"}, "values": {"host_band_gap_eV": 1.37, "stable_charges": [0], "transition_levels": [], "formation_energy_with_fermi_level_at_valence_band_top_eV": {"0": -0.12}, "formation_energy_with_fermi_level_in_mid_gap_eV": -0.12, "growth_for_these_energies": {"favours_the_defect": "most", "chemical_potentials_from_elements_at_0_K_eV": {"Se": -0.62, "Te": -0.2}, "in_equilibrium_with": ["the phases into which the crystal would decompose, in its place", "solid CdTe from the Materials Project", "solid Cu₄Si from our own calculations", "solid Cu₃SiSe₄ from OQMD", "solid SiSe₂ (structure by analogy)", "solid Cu₂CdSiSe₄ from the Materials Project"]}, "opposite_growth": {"chemical_potentials_from_elements_at_0_K_eV": {"Se": -0.62, "Te": -0.19}, "in_equilibrium_with": ["the phases into which the crystal would decompose, in its place", "solid Cu₄Si from our own calculations", "solid Cu₃SiSe₄ from OQMD", "solid SiSe₂ (structure by analogy)", "solid Cu₇Te₄ from OQMD"], "adds_to_formation_energy_eV": 0.02}}, "ground_state": {"method": "r²SCAN", "program": "our DFT code", "energy_above_hull_meV_per_atom": 21, "magnetic_order": "none"}, "notes_on_the_results": {"notes": ["Its formation energy is below zero at every Fermi level, so either the crystal takes up this defect in bulk, or a competing phase that would limit it isn't listed.", "Aligned by the mean electrostatic potential, HSE06's valence-band top lies 0.56 eV below r²SCAN's, and its conduction-band bottom 0.12 eV above r²SCAN's, whose gap is 0.69 eV with the supercell's settings. These values leave out spin–orbit coupling, which narrows the ground state's gap by 0.06 eV. Unless it is said below, a deep level stays put while those edges move, so its depth changes by that edge's shift.", "The defect is neutral at every Fermi level, with no level in the gap.", "At a charge of 0, it has 1 Si at 2.32 Å, 2 Cu at 2.44 Å and 1 Cd at 2.68 Å, where Te had 1 Si at 2.52 Å, 2 Cu at 2.56 Å and 1 Cd at 2.80 Å.", "These energies put the crystal 21 meV per atom above its competing phases of other formulas, which is within the functional's error, so it is taken as level with them, which narrows the chemical potentials' range or fixes them.", "With the Fermi level at the valence-band top, the formation energy is 4.01 eV at a charge of −2. By these runs that charge is never stable, and in a larger cell the defect may not keep it."]}, "run_times": {"this_property": ["Our DFT code, r²SCAN single point (8 atoms, 60 k-points): 6 s on 4 vCPUs (AMD EPYC 9R45).", "Our DFT code, HSE06 single point with band energies (8 atoms, 75 k-points, bands at 3 k-points): 87 s on 16 vCPUs (Intel Xeon 6975P-C).", "Our DFT code, r²SCAN single point with band energies (8 atoms, 5×5×5 k-mesh, bands at 4 k-points): 13 s on 4 vCPUs (Intel Xeon 6975P-C).", "Our DFT code, r²SCAN DFPT Γ-point phonons, permittivity and Born charges with their ground state (8 atoms, 200 k-points, further k-points of its own for the field's response): 3.0 min on 16 vCPUs (AMD EPYC).", "pydefect, finite-size charge corrections, 14 runs: 2 to 3 s each on 4 vCPUs (AMD EPYC), summing to 33 s.", "Its runs, timed or not, include those on the perfect crystal, and any on an element, but not those behind its hull of competing phases."]}}